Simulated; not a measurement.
{"title": "In dissolved in RuAl", "series": ["Guests in RuAl, on the Al site", "Guests in RuAl, on the Ru site", "In in intermetallic compounds, on a host atom's site"], "method": "Plane-wave PAW DFT in our DFT code, in a neutral periodic cell of the ideal crystal, of fixed size, at 0 K, with no zero-point energy or spin–orbit coupling. The learned potential PET-MAD-S 1.6 proposed starting structures, and gives none of the values. r²SCAN relaxed them with quicker settings: a 2×2×2 k-mesh, a smearing of 0.2 eV, coarser grids, larger cores for a host's late metals, and plane waves that fade out around 390 eV. r²SCAN's energies are single points at those structures, on a 5×5×5 mesh (interpolated from a coarser one) with that cutoff at 450 eV and a search for lower electronic and magnetic states, and are extrapolated from a smearing of 0.1 eV to none. PBEsol, RPBE and optB86b-vdW gave single points on the coarse mesh, with spin only where r²SCAN has moments and with those structures stretched to each one's own lattice, and take r²SCAN's correction for the mesh.", "definitions": "A solution energy is that of putting one guest atom in the crystal, and is positive where that costs energy. The guest comes from body-centred tetragonal In. A removed host atom goes to a reservoir at either of two limits. Each is where the host meets that pure element (hexagonal close-packed Ru; face-centred cubic Al) or, if that comes first, where the other element's vacancies cost nothing. Each method has its own limits, which are named as in r²SCAN. These are outer bounds, which ignore antisites, the host's other compounds and any that the guest would form. A relaxation volume is by how much the defect would swell a free crystal, from the cell's pressure. The strain energy is roughly what that swelling would take off the solution energy, and hasn't been taken off. A route's highest saddle includes the making of any vacancy, and so is its activation energy in equilibrium, along its easiest direction. Routes and sites that aren't listed aren't compared, and may be lower.", "known_errors": "These solution energies haven't been checked against measurements. In compounds, activation energies were on average 51% off the measured ones, and 9 of 10 were too high. That misses our mark for the values. In tests, a final mesh 1.6 times as dense moved 9 solution energies by 0.03 eV on average (0.9% of their size, and 0.06 eV at most). Cells of twice the size moved 15 solution energies by 0.05 eV on average (1.4% of their size, and 0.19 eV at most). VASP in our DFT code's place moved 9 solution energies by 0.01 eV on average (0.3% of their size, and 0.03 eV at most).", "doubts": ["Some of these results are doubtful; see the notes after them."], "host": {"name": "RuAl", "structure": "CsCl type", "space_group": "Pm-3m (221)", "r²SCAN lattice constants, Å": [2.983, 2.983, 2.983], "r²SCAN bulk modulus, GPa": 220, "supercell": "108 sites, at least 12.66 Å from their images", "formation energy, eV per atom": {"r²SCAN": -0.71, "PBEsol": -0.63, "RPBE": -0.63, "optB86b-vdW": -0.63}, "r²SCAN mean Bader charges, e": {"Ru": -2.12, "Al": 2.12}, "r²SCAN chemical potentials, in eV from the pure elements'": {"Ru-rich": {"Ru": 0.0, "Al": -1.42}, "Al-rich": {"Ru": -1.42, "Al": 0.0}}}, "sites": {"on the Ru site": {"solution energy, eV": {"against pure Ru": {"r²SCAN": 0.94, "PBEsol": 1.07, "RPBE": 1.24, "optB86b-vdW": 1.14}, "Ru-rich": {"r²SCAN": 0.94, "PBEsol": 1.07, "RPBE": 1.24, "optB86b-vdW": 1.14}, "Al-rich": {"r²SCAN": -0.49, "PBEsol": -0.18, "RPBE": -0.02, "optB86b-vdW": -0.12}}, "agreement": "r²SCAN, PBEsol, RPBE and optB86b-vdW put its value against pure Ru from 0.94 to 1.24 eV, a spread of 32% of r²SCAN's value.", "in r²SCAN": {"guest's nearest atoms' distances, Å": {"Al": [2.77, 2.77, 2.77, 2.77, 2.77, 2.77, 2.77, 2.77], "Ru": [2.9, 2.9, 2.91, 2.91, 2.91, 2.91]}, "guest's Bader charge, e": -0.32, "guest's Bader volume, Å³": 18.3, "guest's moment, μB": 0.0, "relaxation volume, Å³": 7.8, "those distances in the perfect crystal, Å": {"Al": [2.58, 2.58, 2.58, 2.58, 2.58, 2.58, 2.58, 2.58], "Ru": [2.98, 2.98, 2.98, 2.98, 2.98, 2.98]}, "guest's distance from the site, Å": 0.0, "largest move of a host atom, Å": 0.18, "strain energy of the fixed cell, eV": 0.03, "atoms around the guest (x y z from it, Å)": "Al 1.60 1.60 1.59; Al 1.60 -1.60 1.60; Al -1.60 -1.60 1.59; Al 1.60 -1.60 -1.60; Al -1.60 -1.60 -1.60; Al -1.60 1.60 1.60; Al 1.60 1.60 -1.60; Al -1.60 1.60 -1.60; Ru 0.00 0.00 2.90; Ru 0.00 0.00 -2.90; Ru -2.91 0.00 0.00; Ru 2.91 0.00 0.00; Ru 0.00 -2.91 0.00; Ru 0.00 2.91 0.00"}}, "on the Al site": {"solution energy, eV": {"against pure Al": {"r²SCAN": 2.05, "PBEsol": 1.97, "RPBE": 2.12, "optB86b-vdW": 2.04}, "Ru-rich": {"r²SCAN": 0.63, "PBEsol": 0.71, "RPBE": 0.85, "optB86b-vdW": 0.78}, "Al-rich": {"r²SCAN": 2.05, "PBEsol": 1.97, "RPBE": 2.12, "optB86b-vdW": 2.04}}, "agreement": "r²SCAN, PBEsol, RPBE and optB86b-vdW put its value against pure Al from 1.97 to 2.12 eV, a spread of 7% of r²SCAN's value.", "in r²SCAN": {"guest's nearest atoms' distances, Å": {"Ru": [2.65, 2.65, 2.65, 2.65, 2.65, 2.65, 2.65, 2.65], "Al": [3.0, 3.0, 3.0, 3.0, 3.0, 3.0]}, "guest's Bader charge, e": 0.53, "guest's Bader volume, Å³": 13.4, "guest's moment, μB": 0.0, "relaxation volume, Å³": 6.9, "those distances in the perfect crystal, Å": {"Ru": [2.58, 2.58, 2.58, 2.58, 2.58, 2.58, 2.58, 2.58], "Al": [2.98, 2.98, 2.98, 2.98, 2.98, 2.98]}, "guest's distance from the site, Å": 0.0, "largest move of a host atom, Å": 0.07, "strain energy of the fixed cell, eV": 0.02, "atoms around the guest (x y z from it, Å)": "Ru 1.53 -1.53 1.53; Ru 1.53 -1.53 -1.53; Ru -1.53 -1.53 1.53; Ru -1.53 1.53 -1.53; Ru 1.53 1.53 -1.53; Ru -1.53 -1.53 -1.53; Ru -1.53 1.53 1.53; Ru 1.53 1.53 1.53; Al 0.00 0.00 -3.00; Al 0.00 0.00 3.00; Al 3.00 0.00 0.00; Al 0.00 3.00 0.00; Al 0.00 -3.00 0.00; Al -3.00 0.00 0.00"}}}, "compared": {"Ru-rich": {"lowest of these sites": {"r²SCAN": "Al site", "PBEsol": "Al site", "RPBE": "Al site", "optB86b-vdW": "Al site"}, "each route's highest saddle over the guest on its lowest site, eV": {"by Ru vacancies": {"r²SCAN": 4.23, "PBEsol": 4.43, "RPBE": 4.04, "optB86b-vdW": 4.19}, "by Al vacancies": {"r²SCAN": 5.51, "PBEsol": 5.58, "RPBE": 5.0, "optB86b-vdW": 5.27}}, "lowest of these routes": {"r²SCAN": "by Ru vacancies", "PBEsol": "by Ru vacancies", "RPBE": "by Ru vacancies", "optB86b-vdW": "by Ru vacancies"}}, "Al-rich": {"lowest of these sites": {"r²SCAN": "Ru site", "PBEsol": "Ru site", "RPBE": "Ru site", "optB86b-vdW": "Ru site"}, "each route's highest saddle over the guest on its lowest site, eV": {"by Ru vacancies": {"r²SCAN": 2.5, "PBEsol": 2.82, "RPBE": 2.38, "optB86b-vdW": 2.57}, "by Al vacancies": {"r²SCAN": 9.47, "PBEsol": 8.98, "RPBE": 8.41, "optB86b-vdW": 8.68}}, "lowest of these routes": {"r²SCAN": "by Ru vacancies", "PBEsol": "by Ru vacancies", "RPBE": "by Ru vacancies", "optB86b-vdW": "by Ru vacancies"}}}, "notes_on_the_results": {"doubts": ["The route by Ru vacancies has doubts, which its own record lists.", "The route by Al vacancies has doubts, which its own record lists."]}, "run_times": ["r²SCAN relaxation of the perfect supercell, in our DFT code (108 atoms): 33 s on 16 vCPUs (AMD EPYC).", "r²SCAN single points at the full cutoff, on the fine mesh with a search for lower electronic states, and on the coarse mesh, in our DFT code, 3 runs (108 atoms): 963 to 2,053 s each on 16 vCPUs (AMD EPYC, Intel Xeon).", "single points in PBEsol, RPBE, optB86b-vdW, in our DFT code, 3 runs (108 atoms): 70 to 273 s each on 8 vCPUs (AMD EPYC, Intel Xeon).", "relaxations of a reference crystal or molecule in each functional, in our DFT code, 8 runs (1 to 2 atoms): 5 to 18 s each on 8 vCPUs (AMD EPYC).", "a search for single sites' forms with the learned potential PET-MAD-S 1.6, which only proposes structures, 2 runs (108 atoms): 71 to 91 s each on 4 vCPUs (AMD EPYC).", "r²SCAN relaxations of one site, in our DFT code, 2 runs (108 atoms): 27 to 63 s each on 8 vCPUs (AMD EPYC, Intel Xeon)."]}